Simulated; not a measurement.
{"formula": "Y3HfN4", "space_group": "Cmmm", "property": "electron–phonon coupling and superconductivity", "method": {"name": "Harmonic phonons and their coupling to the electrons by linear response in r²SCAN, without spin–orbit coupling, and then the isotropic Eliashberg equations, with an assumed μ* of 0.13, the conventional value (arXiv:cond-mat/9604124), which we take at the phonons' root mean square energy", "program": "dft", "known_error": "In our tests on 39 superconductors it gave 0.3 to 5.5 times the measured transition temperature, and typically 1.3 times, on 20 its λ was typically 1.5 times the value inferred from experiment, and a few metals that hardly superconduct, or don't, got transitions of up to 12 K."}, "notes": ["The mesh of phonons stands for a supercell 12 Å wide. The electrons' smearing of 0.4 eV, with which the phonons were calculated, can hide a weak charge-density wave. For the sums over the Fermi surface, the phonons and their coupling were interpolated onto a much denser mesh.", "A transition temperature of zero means that none was found down to 0.1 K.", "Our own script gets the gap at 0 K, which is Δ and not 2Δ, from the isotropic transition by Mitrović's fit, the coherence length from that gap, and the penetration depth from λ and the plasma energy, as means over directions for a crystal without defects."], "caution": "Some of these results are doubtful; see the notes after them.", "structure": {"cell": {"a": 6.789, "b": 9.559, "c": 3.375}, "sites": [["Y", "2a", 0, 0, 0], ["Y", "4f", 0.25, 0.25, 0.5], ["Hf", "2b", 0.5, 0, 0], ["N", "4h", 0.2673, 0, 0.5], ["N", "4i", 0, 0.2606, 0]], "relaxed_in": "r²SCAN", "starting_structure": "a calculated one from the Alexandria database"}, "values": {"electron_phonon_coupling_lambda": 0.33, "lambda_by_the_element_that_moves": {"Y": 0.09, "Hf": 0.04, "N": 0.19}, "three_lowest_branches_share_of_lambda_percent": 14, "most_strongly_coupled_share_of_the_zone_that_gives_half_of_lambda_percent": 37, "superconducting_temperature_K": 0.1, "superconducting_temperature_at_other_mu_star_K": {"0.10": 0.41, "0.16": 0}, "superconducting_temperature_anisotropic_K": 0.36, "superconducting_temperature_by_mcmillans_formula_K": 0.12, "superconducting_temperature_by_allen_and_dynes_formula_K": 0.12, "superconducting_gap_meV": 0.015, "london_penetration_depth_nm": 46, "coherence_length_nm": 9400, "sommerfeld_coefficient_with_phonon_enhancement_mJ_per_K2_per_mol_of_formula_units": 3.6, "states_of_both_spins_at_fermi_level_per_eV_per_atom": 0.15, "plasma_energy_eV": 4.9, "root_mean_square_fermi_speed_1e6_m_per_s": 0.93, "coupling_weighted_logarithmic_mean_phonon_energy_meV": 35, "coupling_weighted_root_mean_square_phonon_energy_meV": 43, "lambda_times_mean_square_phonon_energy_meV2": 620, "phonon_energy_below_which_half_of_lambda_lies_meV": 44, "highest_phonon_energy_meV": 74}, "ground_state": {"method": "r²SCAN", "program": "dft", "energy_above_hull_meV_per_atom": 10, "magnetic_order": "none"}, "notes_on_the_results": {"notes": ["The anisotropic transition temperature is from equations that let the gap vary over the Fermi surface, and follow the density of states away from the Fermi level. At a quarter of that temperature, the middle 90% of the states at the Fermi level have gaps of 0.008 to 0.062 meV, a spread of 196% of their mean. With a transition under 1 K, that spread is unsure, and isn't among the values.", "With an eighth of the points on the mesh for the Fermi surface, λ comes out within 1%, and the transition 0.1 K lower. The full mesh's density of states is within 3% of the converged one. The phonons' own mesh wasn't refined. At q = (0, 0, 0.5), q = (0, 1, 0.5) and q = (0.5, 0.5, 0) in the reciprocal axes of the cell that is given, where a distortion would double the primitive cell, the phonons are merely interpolated, so an instability there could be missed.", "A run warned that the anisotropic equations gave gaps of both signs. An assumed μ* can then stand for too little repulsion, so their transition temperature may be too high."]}, "run_times": {"this_property": ["r²SCAN single point, 2 runs (8 atoms): 4 s (105 k-points) and 25 s (864 k-points) on 4 vCPUs (Intel Xeon).", "r²SCAN relaxation (8 atoms, 336 k-points, 4 steps): 19 s on 4 vCPUs (Intel Xeon 6975P-C).", "r²SCAN DFPT electron–phonon coupling with its ground state, Boltzmann resistivity and Eliashberg equations (8 atoms, 324 k-points, 12-point q-mesh, 6,144-point fine k- and q-mesh): 84 min on 60 vCPUs (Intel Xeon).", "Together these used 84 vCPU-hours."]}}